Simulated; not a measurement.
{"property": "adsorption energy", "adsorbate": "HfI4", "adsorbate_name": "hafnium tetraiodide", "adsorbate_formula": "HfI4", "surface": "TiN(111), with a full layer of O in the places of the next N, and H on one O in three", "series": ["Adsorption of compounds of Hf on TiN(111), with a full layer of O in the places of the next N, and H on one O in three, changing the ligands", "Adsorption of HfI4 on the metals, nitrides and oxides that meet in selective deposition, changing the surface", "Adsorption of HfI4 on TiN(111), changing how the surface is ended"], "definition": "The energy of the slab with one adsorbate, less those of the relaxed clean slab and the free adsorbate, so that a negative one means binding. It has no zero-point, thermal or spin–orbit term.", "method": "Plane-wave PAW DFT, with a dipole correction and Gaussian smearing of 0.2 eV, extrapolated to none. r²SCAN+rVV10 relaxed the slabs at a cutoff of 570 eV with a shifted 2×2 mesh, and their energies are single points with a shifted 3×3 mesh. rev-vdW-DF2 and vdW-DF2 each relaxed the lowest structure and its references again, with no search of its own (so a looser form may be lower in it) and with the slab scaled to its own lattice, at 510 eV (570 for vdW-DF2). The free adsorbate is in a box, at Γ with 0.01 eV of smearing. The DFT code's cutoffs are the middle of a smooth edge, and its single points have its search for lower electronic states. The slab's runs have no spin.", "slab": "The slab was cut from the bulk crystal, with 7 atomic layers, of which 4 are Ti. The lowest 3 are held at the bulk's places. A held layer of O covers its back. Its cell has 48 Ti, 36 N, 24 O and 4 H, and one adsorbate on one side, which is 1.08 per nm².", "search": "The learned potential PET-MAD with D3 and another learned potential proposed poses from 208 starts and 48 further moves. DFT took a few steps in 10 trials, and went on to relax 2. The search was for the whole molecule, and didn't look for its reactions, whose products may lie much lower. Starts were put in contact, so a barrier may lie between the gas and a structure here.", "known_errors": "This sort of face wasn't checked against measurements. On others r²SCAN+rVV10 mostly bound small adsorbates too strongly, with mean errors of 23% for atoms, radicals and CO on bare metals, 31% for other molecules there and 41% on bare conducting compounds. Against the RPA on its own structures, on Cu, Ru, Mo and TiN, r²SCAN+rVV10 bound molecules more strongly by 0.42 eV on average (44%, in 38 cases), and atoms and radicals by 0.45 eV (12%, in 17). rev-vdW-DF2 did so by 21% and 13%. In 70 random cases, two searches that were at least as thorough as this one differed by over 0.05 eV in five (by up to 1.2 eV, or about 50%), and in a sixth only one of them found a minimum with the molecule whole. So a lower structure is missed in a few per cent or more. In 25 cases, 1.3 to 2 times the area moved the energy by 0.02 eV on average (1%), and 0.19 at most. On ten metallic faces two more held layers moved CO's and O's energies by 0.06 eV on average (2%), and by 0.13 at most.", "notes": ["The full, ordered layer is an idealised ending."], "adsorption_energy_eV": {"r²SCAN+rVV10": -1.44, "rev-vdW-DF2": -1.24, "vdW-DF2": -0.89}, "agreement": "The 3 functionals agree on the sign. They span 0.55 eV, or 38% of r²SCAN+rVV10's value.", "log10_of_the_desorption_rate_per_s": {"about": "Only an estimate, which takes the binding energy for the barrier. Its prefactor of 1e16 per second is assumed, and could be off by two or three powers of ten. Each 0.1 eV of error in the energy is about another, and r²SCAN+rVV10 mostly binds too strongly, so the true rate is probably higher, and may lie outside the range. A reaction may come first.", "150 °C": {"r²SCAN+rVV10": -1, "range_over_the_functionals": [-1, 5]}, "300 °C": {"r²SCAN+rVV10": 3, "range_over_the_functionals": [3, 8]}}, "in_r²SCAN+rVV10": {"geometry": {"about": "A bond here is a distance within 0.4 Å of the sum of two covalent radii, or 0.3 Å with H.", "binding": "Its Hf is bonded to 1 O of the surface. It accepts 3 hydrogen bonds.", "bonds_to_the_surface": {"adsorbate Hf (which had bonds to 4 I) to surface O (which had bonds to 3 Ti)": {"ang": [2.02], "bond_index_ICOBI": [0.82]}}, "hydrogen_bonds_ang": [{"surface O–H···I": 2.29}, {"surface O–H···I": 2.39}, {"surface O–H···I": 2.39}], "height_of_its_lowest_Hf_over_the_outermost_O_ang": 2.28, "its_most_changed_bonds_free_and_adsorbed_ang": {"Hf–I": [[2.661, 2.828], [2.661, 2.828], [2.661, 2.826], [2.661, 2.752]]}, "largest_move_in_the_slab_but_for_H_ang": {"O": 0.3}, "shortest_distance_to_its_periodic_images_ang": 4.87}, "parts_of_the_energy_eV": {"straining_the_slab": 0.86, "straining_the_adsorbate": 2.62, "between_its_periodic_images_without_the_slab": -0.03, "joining_the_two_in_those_shapes": -4.89}, "rVV10's_term_within_the_whole_eV": -0.82, "bader_charges_e": {"net_on_the_adsorbate's_atoms": 0.09, "at_its_closest_bonds_before_and_after": {"adsorbate Hf (which had bonds to 4 I)": [2.0, 2.19], "surface O (which had bonds to 3 Ti)": [-1.23, -1.36]}}, "dipole_of_the_free_adsorbate_debye": 0.01, "work_function_clean_and_covered_eV": [3.53, 5.49], "vibrations": {"about": "Harmonic and unscaled. The slab is fixed but for atoms bonded to the adsorbate (unless 6.5 or more times as heavy as their partner), so some modes are partly the slab's. The zero-point change is with all of it fixed. The adsorbed list has only modes with over 12% of their kinetic energy on the adsorbate, so it may lack the Hf–O stretching against the surface, in which mostly the slab's lighter atom moves. Modes against the surface are rough, and those under 100 cm⁻¹ aren't listed.", "free_per_cm": [218, 217, 217, 166], "adsorbed_per_cm": [178, 165, 162, 114, 109], "change_of_zero_point_energy_on_adsorption_eV": 0.02}, "other_relaxed_structures": [{"binding": "No atom of it is within bonding distance of the surface. It accepts 3 hydrogen bonds.", "energy_from_the_same_zero_eV": -0.78}], "structure": {"about": "In Å, from the slab's nearest atom, with z along the outward normal.", "cell_ang": [[10.347, 0.0, 0.0], [-5.174, 8.961, 0.0], [0.0, 0.0, 31.0]], "adsorbate": ["Hf 0.00 0.04 2.02", "I -2.74 0.02 2.72", "I 0.00 2.66 2.85", "I 2.73 0.02 2.72", "I -0.01 -2.61 3.01"], "nearest_atoms_of_the_slab": ["O 0.00 0.00 0.00", "H 0.00 -3.02 0.76", "H 2.67 1.38 0.76", "H -2.68 1.38 0.76", "O -0.01 2.99 -0.34", "O 0.00 -3.02 -0.24", "O 2.60 1.50 -0.22", "O -2.60 1.50 -0.22", "O 2.58 -1.50 -0.33", "O -2.58 -1.51 -0.32", "Ti 0.82 1.50 -1.33", "Ti -1.71 -0.05 -1.34", "Ti 0.90 -1.47 -1.33", "H 0.00 5.95 0.78", "O -5.17 -0.01 -0.32"]}}, "as_the_other_functionals_relaxed_it": {"rev-vdW-DF2": {"lattice_longer_by_percent": 0.1, "bond_from_its_Hf_to_O_ang": 2.03}, "vdW-DF2": {"lattice_longer_by_percent": 2.5, "bond_from_its_Hf_to_O_ang": 2.08}}, "orbital_levels_from_the_vacuum_eV": {"about": "An empty level within 1.2 eV of the vacuum is left out.", "r²SCAN+rVV10": {"free_adsorbate": {"highest_filled": -7.1, "lowest_empty": -3.16}}}, "runs_below": "They are those on the slab with its adsorbate, and any that ran out of memory. The references' had like inputs, and are left out with their warnings. The first steps were stopped after six on purpose, which the DFT code can call a failure.", "run_times": ["relaxations with a learned potential, and not DFT (117 atoms): 22 s on one shared H100.", "search for poses with the learned potential PET-MAD-S 1.6.0 and D3 (117 atoms): 871 s on 16 vCPUs (Intel Xeon).", "r²SCAN+rVV10 first steps from several poses in the DFT code, 3 runs (117 atoms): 467 to 795 s each on 8 vCPUs (AMD EPYC).", "r²SCAN+rVV10 forces at displaced structures, for vibrations, in the DFT code (117 atoms): 2,399 s on 8 vCPUs (AMD EPYC).", "run in the DFT code that needed more memory, 2 runs: 444 to 551 s each on 8 vCPUs (AMD EPYC).", "r²SCAN+rVV10 single point (117 atoms): 471 s on 16 vCPUs (AMD EPYC).", "r²SCAN+rVV10 single point (117 atoms): 483 s on 8 vCPUs (AMD EPYC).", "rev-vdW-DF2 relaxation (117 atoms): 124 s on 8 vCPUs (AMD EPYC).", "rev-vdW-DF2 single point (117 atoms): 136 s on 8 vCPUs (Intel Xeon).", "vdW-DF2 relaxation (117 atoms): 253 s on 8 vCPUs (AMD EPYC).", "vdW-DF2 single point (117 atoms): 89 s on 16 vCPUs (Intel Xeon)."]}